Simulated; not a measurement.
{"formula": "Hf4RhAg", "space_group": "P4/mmm", "property": "Bader charges", "method": {"name": "r²SCAN, with Bader's analysis of the density", "program": "our DFT code", "known_error": "In our tests on over 100 crystals, our DFT code's and VASP's mean charges of an element differed by 0.01 e in the median, and by about 0.3 e at most, in perchlorates, where our DFT code's match a calculation with all the electrons."}, "notes": ["Sites are numbered by element in the order of the structure's list, and are given only where an element's atoms differ by 0.05 e or more.", "A Bader charge is not an oxidation state: in a salt it's usually smaller, and in an alloy it also counts how the atoms share the space.", "Our own script averages the atoms' charges, and gives any maximum of the density on a bond between two like atoms of a non-metal or metalloid to those atoms.", "Electrons between the atoms, as in an electride, count as an atom's unless the density has a maximum there.", "The values leave out spin–orbit coupling."], "values": {"mean_charges_e": {"Hf": 0.7, "Rh": -1.68, "Ag": -1.14}, "charges_of_unlike_sites_e": {"Hf1": 0.4, "Hf2": 1.01}, "mean_basin_volumes_Å3": {"Hf": 18.0, "Rh": 22.1, "Ag": 23.2}}, "structure": {"cell": {"a": 3.233, "c": 11.24}, "sites": [["Hf", "2g", 0, 0, 0.3272], ["Hf", "2h", 0.5, 0.5, 0.1471], ["Rh", "1a", 0, 0, 0], ["Ag", "1d", 0.5, 0.5, 0.5]], "relaxed_in": "r²SCAN", "starting_structure": "a calculated one, made by putting other elements into a structure from the Materials Project or the Crystallography Open Database and relaxing it with the learned potential PET-OMat"}, "ground_state": {"method": "r²SCAN", "program": "our DFT code", "energy_above_hull_meV_per_atom": 0, "magnetic_order": "none"}, "run_times": {"this_property": ["Our DFT code, r²SCAN single point with Bader charges (6 atoms, 726 k-points): 24 s on 4 vCPUs (AMD EPYC)."]}}